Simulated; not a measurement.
{"formula": "Ba3PtIn3Sn2", "space_group": "P-62m", "property": "plasma frequency and Fermi velocity", "method": {"name": "r²SCAN", "program": "The DFT code and BoltzTraP2 26.3.1", "known_error": "In our tests on 28 metals, its plasma frequencies missed the measured ones by 13% in the median and were mostly too high, most of all in the magnets Fe and FeSn, at 1.7 and 2.6 times the measured."}, "notes": ["BoltzTraP2 interpolated the bands from 420 irreducible k-points. The sums over the Fermi surface are at 300 K, without spin–orbit coupling. The plasma frequency is Drude's, unscreened. All electrons are taken to have one mean free path λ, which isn't calculated. Correlations that make electrons heavier are left out."], "structure": {"cell": {"a": 8.016, "c": 5.014}, "sites": [["Ba", "3f", 0.401, 0, 0], ["Pt", "1a", 0, 0, 0], ["In", "3g", 0.775, 0, 0.5], ["Sn", "2d", "1/3", "2/3", 0.5]], "relaxed_in": "r²SCAN", "starting_structure": "a calculated one from the Alexandria database"}, "values": {"plasma_frequency_eV": 2.73, "rms_fermi_velocity_1e5_m_per_s": 3.99, "resistivity_times_mean_free_path_1e-16_ohm_m2": 29.0, "lowest_plasma_frequency_eV": 2.46, "highest_plasma_frequency_eV": 2.85, "resistivity_times_mean_free_path_along_best_axis_1e-16_ohm_m2": 25.8, "resistivity_times_mean_free_path_along_worst_axis_1e-16_ohm_m2": 38.5}, "ground_state": {"method": "r²SCAN", "program": "dft", "energy_above_hull_meV_per_atom": 114, "magnetic_order": "none"}, "notes_on_the_results": {"notes": ["The plasma frequency is 2.85 eV in the ab plane and 2.46 along c, with a root mean square of 2.73. On their own k-mesh, these sums have 0.55 states per eV and atom at the Fermi level.", "The resistivity times λ is 25.8 × 10⁻¹⁶ Ω m² in the ab plane and 38.5 along c, with a harmonic mean of 29.0."]}, "run_times": {"this_property": ["r²SCAN single point with band energies, 2 runs (9 atoms, 200 k-points): 50 s (bands at 35 k-points) and 62 s (bands at 70 k-points) on 4 vCPUs (Intel Xeon).", "r²SCAN single point with band energies, 5 runs (9 atoms, 200 k-points): from 8 s (bands at 190 k-points) to 84 s (bands at 320 k-points) on 16 vCPUs, summing to 2.5 min.", "BoltzTraP2, band interpolation and Boltzmann transport, 4 runs (9 atoms): from 4 s (6 bands, 190 irreducible k-points) to 5 s (6 bands, 420 irreducible k-points) on 4 vCPUs (AMD EPYC), summing to 19 s.", "Together these used 49 vCPU-minutes."]}}